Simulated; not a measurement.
{"formula": "Ba2YAg5Se6", "space_group": "C2/m", "property": "lattice thermal conductivity", "of": {"temperature_K": 300}, "method": {"name": "the phonons' Boltzmann equation with three-phonon, four-phonon and isotope scattering, and wave-like tunnelling between branches, on forces from r²SCAN+rVV10", "program": "The DFT code, phono3py 4.13 and FourPhonon 1.3, with our own scripts for the force constants", "known_error": "In our test of r²SCAN near 300 K on 7 crystals with such strongly damped phonons, it was typically a factor of 1.4 from the measured value, and mostly too low."}, "notes": ["The crystal is taken as perfectly ordered, and any mixing of its elements on one kind of site, as in a solid solution, would usually lower the conductivity, and greatly if their masses differ widely.", "The conductivity is a mean over directions, for the perfect lattice as it is at 0 K, whether or not that survives to this temperature.", "The force constants were fitted to the forces in 100 randomly displaced supercells, with Born charges found by perturbation theory with r²SCAN.", "The strongest bonds set the cubic forces' share, which says little of a loosely held atom.", "The carriers' medians are weighted by the heat that each mode carries, and that of the free path needn't be the product of the other two. These medians follow whichever modes still carry the heat, so more scattering can raise them.", "Branches are counted from the lowest at each wavevector.", "The phonons' mesh has 650 wavevectors, and a listed mode's share of the heat is that of all its equivalent wavevectors together. The modes nearest Γ also stand for the longer waves that the mesh misses, so their shares, and those of the lowest frequencies, depend on the mesh. The four-phonon rates are sampled at random, so the lifetime and share of a mode that is scattered mostly that way can be far off.", "Tunnelling between branches is in the conductivity, and is left out of the shares of the heat and of the medians.", "An element's sites are numbered in the order in which the structure lists them.", "Wavevectors q are in the reciprocal axes of the conventional cell.", "The remaining notes are on the crystal's structure and ground state.", "r²SCAN+rVV10 puts Cu's and Ag's filled d levels too high, so such a compound's gap is typically 0.6 to 1.1 eV too narrow, and can close."], "caution": "Some of these results are doubtful; see the notes after them.", "values": {"conductivity_W_per_m_K": 0.58, "conductivity_by_axis_W_per_m_K": {"a": 0.55, "b": 0.65, "c": 0.53}, "principal_conductivities_W_per_m_K": [0.43, 0.65, 0.67], "isotopically_pure_conductivity_W_per_m_K": 0.58, "conductivity_in_100_nm_grains_W_per_m_K": 0.51, "conductivity_by_axis_within_one_100_nm_grain_W_per_m_K": {"a": 0.47, "b": 0.59, "c": 0.46}, "frequency_below_which_heat_is_carried_in_100_nm_grains_cm-1": {"50%": 34, "90%": 109}, "percent_of_heat_by_the_lowest_three_branches_in_100_nm_grains": 51, "lattice_thermal_diffusivity_mm2_per_s": 0.36, "isochoric_heat_capacity_MJ_per_m3_K": 1.6, "heat_carriers": {"median_free_path_nm": 8.0, "median_speed_km_per_s": 1.5, "median_lifetime_ps": 4.8, "percent_of_heat_capacity_that_carries_half_the_heat": 0.56}, "frequency_below_which_heat_is_carried_cm-1": {"50%": 26, "90%": 107}, "percent_of_heat_by_frequency_cm-1": {"0 to 20": 32, "20 to 40": 31, "40 to 60": 14, "60 to 80": 7, "80 to 100": 4, "100 to 120": 5, "120 to 140": 1, "140 to 160": 2, "over 160": 3}, "percent_of_heat_by_branch": {"1": 16, "2": 22, "3": 21, "4": 5, "5": 5, "6": 4, "7 to 42": 27}, "modes_that_carry_the_most_heat": [{"branch": 3, "at": "q = (0, 0, 1/5)", "equivalent_wavevectors": 2, "frequency_cm-1": 23, "speed_km_per_s": 3.9, "lifetime_ps": 17, "percent_of_heat": 4.9}, {"branch": 3, "at": "q = (1/5, 0, 0)", "equivalent_wavevectors": 2, "frequency_cm-1": 16, "speed_km_per_s": 3.4, "lifetime_ps": 27, "percent_of_heat": 4.2}, {"branch": 3, "at": "q = (0, 1/13, 0)", "equivalent_wavevectors": 2, "frequency_cm-1": 21, "speed_km_per_s": 3.1, "lifetime_ps": 16, "percent_of_heat": 3.0}, {"branch": 2, "at": "q = (1/5, 1/13, 0)", "equivalent_wavevectors": 4, "frequency_cm-1": 14, "speed_km_per_s": 1.8, "lifetime_ps": 30, "percent_of_heat": 3.0}, {"branch": 2, "at": "q = (0, 0, 1/5)", "equivalent_wavevectors": 2, "frequency_cm-1": 9, "speed_km_per_s": 1.7, "lifetime_ps": 47, "percent_of_heat": 2.5}, {"branch": 3, "at": "q = (1/5, 0, −1/5)", "equivalent_wavevectors": 2, "frequency_cm-1": 22, "speed_km_per_s": 2.9, "lifetime_ps": 18, "percent_of_heat": 2.3}, {"branch": 2, "at": "q = (1/5, 0, 0)", "equivalent_wavevectors": 2, "frequency_cm-1": 10, "speed_km_per_s": 2.0, "lifetime_ps": 40, "percent_of_heat": 2.2}, {"branch": 1, "at": "q = (1/5, 0, 0)", "equivalent_wavevectors": 2, "frequency_cm-1": 9, "speed_km_per_s": 2.0, "lifetime_ps": 39, "percent_of_heat": 2.1}], "heat_capacity_weighted_anharmonic_linewidth_percent_of_frequency": 7.2, "cubic_forces_at_classical_thermal_displacements_percent_of_harmonic": 24, "four_phonon_percent_of_heat_carrying_phonons_scattering": 19, "tunnelling_percent_of_conductivity": 34}, "structure": {"cell": {"a": 14.262, "b": 4.336, "c": 11.468, "beta": 93.48}, "sites": [["Ag", "2a", 0, 0, 0], ["Ag", "4i", 0.0243, 0, 0.2505], ["Ag", "4i", 0.3665, 0, 0.0388], ["Ba", "4i", 0.2523, 0, 0.7079], ["Y", "2d", 0, 0.5, 0.5], ["Se", "4i", 0.1296, 0, 0.4537], ["Se", "4i", 0.1632, 0, 0.0966], ["Se", "4i", 0.4166, 0, 0.2646]], "relaxed_in": "r²SCAN+rVV10", "starting_structure": "a guess, made by putting other elements into another crystal's structure, and relaxing or resizing it with learned potentials"}, "ground_state": {"method": "r²SCAN+rVV10", "program": "dft", "energy_above_hull_meV_per_atom": 0, "magnetic_order": "none"}, "notes_on_the_results": {"notes": ["The direction of the lowest principal value lies 41° from c.", "The conductivity would be 16% higher without four-phonon scattering, and unchanged in the relaxation-time approximation.", "Our own correction for the longest sound waves, which phono3py's mesh samples poorly, gives 10% of the conductivity.", "The grains' walls are taken to scatter every phonon. The conductivity in grains includes 0.20 W/(m K) of tunnelling, which was calculated again with the walls' scattering added to the modes' widths. The values by axis within one grain include tunnelling.", "Tunnelling isn't calculated again for the mean values without four-phonon scattering and with one isotope of each element, but is held at 0.20 W/(m K).", "By the fitted force constants, the lowest optical mode at Γ is 32 cm⁻¹, with 71% of its kinetic energy on Ag (40% on Ag3 and 18% on Ag1), 16% on Se and 10% on Ba; and the lowest mode of the waves that double the cell, at q = (0, 0, 1/2), is 18 cm⁻¹, moving the atoms mostly along b, with 37% of its kinetic energy on Se (18% on Se3 and 14% on Se1), 35% on Ag (29% on Ag2) and 21% on Ba. Under 40 cm⁻¹ the fit can be off by tens of cm⁻¹, and can hide a weak instability. A mode can be low because its atoms are heavy, so these shares needn't show which atom is held most loosely.", "At 300 K its phonons are strongly damped. Heat then also shifts their frequencies, which is left out, and can change the value by a third or more.", "A separate calculation of its harmonic spectrum, by frozen waves, found no imaginary mode at its own wavevectors."]}, "run_times": {"this_property": ["Drawing of randomly displaced supercells: 1 s on 4 vCPUs (AMD EPYC).", "r²SCAN+rVV10 single point, 104 runs: from 12 s (56 atoms, 4 k-points) to 77 s (70 atoms, 2×2×2 k-mesh) on 16 vCPUs, summing to 45 min.", "r²SCAN DFPT permittivity and Born charges with their ground state (14 atoms, 48 k-points, further k-points of its own for the field's response): 81 s on 16 vCPUs (AMD EPYC).", "phono3py and FourPhonon, phonon Boltzmann transport with three-phonon scattering and randomly sampled four-phonon processes, after a fit of force constants to given forces (14 atoms, 650 three-phonon q-points): 7.0 min on 16 vCPUs (Intel Xeon).", "Together these used 14 vCPU-hours."]}}